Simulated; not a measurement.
{"formula": "Y3CF3", "space_group": "R-3", "property": "magnetic moments under pressure", "method": {"name": "r²SCAN, from cells of slightly less and more volume with the shape and atoms relaxed, at 0 K", "program": "dft", "known_error": "In our tests of r²SCAN on three strongly magnetic metals, the net moment's fall with pressure was within 12% of the measured one in two of them, but three times too small in YFe₂, and in 29 crystals whose d ln m/d ln V was 1 or more, another meta-GGA found no magnetic order in half, and typically differed by a factor of two in the rest."}, "notes": ["The remaining notes are on the crystal's structure and ground state.", "Without a U, r²SCAN can turn an insulating oxide or halide with moments into a metal."], "caution": "Some of these results are doubtful; see the notes after them.", "structure": {"cell": {"a": 6.369, "c": 19.085}, "sites": [["Y", "18f", 0.0005, 0.3588, 0.4264], ["C", "6c", 0, 0, 0.167], ["F", "18f", 0.0073, 0.3078, 0.6289]], "relaxed_in": "r²SCAN", "starting_structure": "a calculated one from the Alexandria database"}, "values": {"log_moment_slope_with_log_volume": null, "hydrostatic_bulk_modulus_GPa": null}, "ground_state": {"method": "r²SCAN", "program": "dft", "energy_above_hull_meV_per_atom": 90, "magnetic_order": "ferromagnetic", "kind_of_order_is_decided_in_this_method": false}, "notes_on_the_results": {"notes": ["Under pressure the cell has a strain that costs next to nothing, so no slope is given.", "Its elastic constants didn't settle whether the structure is mechanically stable, and these results are for it with its symmetry kept.", "The remaining notes are on the crystal's structure and ground state.", "DFT often gives a metal weak moments that the real one lacks, so this one's may not be real."]}, "run_times": {"this_property": ["r²SCAN relaxation in a fixed cell, 3 runs (14 atoms, 432 k-points, spin-polarised): from 58 s (3 steps) to 3.4 min (13 steps) on 16 vCPUs (Intel Xeon), summing to 6.9 min."]}}